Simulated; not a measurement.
{"formula": "Mg3RhGa4", "space_group": "C2/m", "property": "electric field gradients and quadrupole couplings", "method": {"name": "r²SCAN", "program": "dft", "known_error": "In our tests on 74 crystals, 83 quadrupole couplings of various elements lay typically 10% from the measured ones, and within 25% four times in five, though small ones can be far off."}, "notes": ["The gradients are for atoms at rest. Vzz is the tensor's principal value of largest size. A coupling is the size of eQVzz/h, for the isotope's tabulated quadrupole moment Q (Stone, IAEA, INDC(NDS)-0833, 2021). A site's number counts its element's sites in the structure's order."], "caution": "Some of these results are doubtful; see the notes after them.", "structure": {"cell": {"a": 11.964, "b": 4.343, "c": 5.675, "beta": 101.4}, "sites": [["Mg", "2a", 0, 0, 0], ["Mg", "4i", 0.298, 0, 0.1933], ["Rh", "2d", 0, 0.5, 0.5], ["Ga", "4i", 0.114, 0, 0.5188], ["Ga", "4i", 0.3456, 0, 0.7413]], "relaxed_in": "r²SCAN", "starting_structure": "a calculated one from the Alexandria database"}, "values": {"sites": {"Mg1": {"Vzz_1e21_V_per_m2": -0.76, "asymmetry": 0.43, "isotope": "25Mg", "quadrupole_coupling_size_MHz": 3.63, "highest_NQR_line_MHz": 1.05}, "Mg2": {"Vzz_1e21_V_per_m2": -0.98, "asymmetry": 0.46, "isotope": "25Mg", "quadrupole_coupling_size_MHz": 4.74, "highest_NQR_line_MHz": 1.37}, "Rh": {"Vzz_1e21_V_per_m2": 5.96, "asymmetry": 0.09}, "Ga1": {"Vzz_1e21_V_per_m2": 9.49, "asymmetry": 0.82, "Vzz_axis": "at 89° to its shortest bond (to Rh)", "isotope": "69Ga", "quadrupole_coupling_size_MHz": 39.2, "highest_NQR_line_MHz": 21.7}, "Ga2": {"Vzz_1e21_V_per_m2": -8.2, "asymmetry": 0.48, "Vzz_axis": "towards a neighbouring Rh", "isotope": "69Ga", "quadrupole_coupling_size_MHz": 33.9, "highest_NQR_line_MHz": 17.6}}}, "ground_state": {"method": "r²SCAN", "program": "dft", "energy_above_hull_meV_per_atom": 103, "magnetic_order": "none"}, "notes_on_the_results": {"notes": ["By Löwdin's projections, Ga1's p orbital along the axis of Vzz holds 0.83 electrons, and the two across it 0.85 each on average; Ga2's p orbital along the axis of Vzz holds 1.02 electrons, and the two across it 0.90 each on average. These counts move charge from anions to cations, so they compare only between sites with like neighbours, and to about 0.03 electron. In our tests an imbalance of under 0.2 electron followed the gradient poorly.", "At Mg1, Mg2 and Rh, a coarser mesh of k-points may change the gradient by up to a quarter, or by 0.04 × 10²¹ V/m² where it is small.", "Where the asymmetry is near 1, Vzz's sign and axis say little."]}, "run_times": {"this_property": ["r²SCAN single point with electric field gradients, 2 runs (8 atoms): 35 s (1,440 k-points) and 44 s (2,880 k-points) on 16 vCPUs (Intel Xeon).", "r²SCAN single point (8 atoms, 720 k-points): 25 s on 16 vCPUs (Intel Xeon).", "Together these used 28 vCPU-minutes."]}}